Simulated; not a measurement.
{"formula": "KPO3", "space_group": "P2_1/c", "property": "point defect", "of": {"defect": "interstitial O"}, "method": {"name": "r²SCAN supercell at one k-point, searched from several starting structures in PBEsol, corrected for its size, and set against HSE06's band edges", "program": "VASP 6.6.1, with our DFT code for the band edges and the permittivity, and pydefect 0.10.1 for the correction"}, "notes": ["Charges from +2 to −2 were calculated, in a supercell of 120 atoms whose images lie 11.9 Å apart. There, at one mean-value k-point, away from Γ, VASP relaxed 16 defect structures with PBEsol, and then, with r²SCAN, the best at each charge that the defect held. A relaxation stops, often at its first step in the second functional, once it is predicted to gain under 4 meV more in the first or 8 meV in the second, and that gain is counted. One that runs out of steps may have up to 50 meV left. The size correction (after Kumagai and Oba) uses a static permittivity of 4.8 to 5.5 by axis.", "Each charge's spin was chosen at a k-point that splits degenerate levels, and in PBEsol unless another came close there, so a higher one may be the true one. Only its likeliest places were calculated, so a lower one may have been missed. Only the nearest neighbours are listed, so longer bonds may be left out.", "The remaining notes are on the crystal's structure and ground state.", "The gap in r²SCAN is typically 20 to 30% too narrow, by our tests."], "caution": "Some of these results are doubtful; see the notes after them.", "structure": {"cell": {"a": 7.371, "b": 11.976, "c": 11.913, "beta": 114.96}, "sites": [["K", "4e", 0.0746, 0.1425, 0.4198], ["K", "4e", 0.2282, 0.082, 0.8784], ["K", "4e", 0.3056, 0.744, 0.9002], ["P", "4e", 0.2495, 0.171, 0.1769], ["P", "4e", 0.2825, 0.5715, 0.6541], ["P", "4e", 0.3914, 0.5549, 0.1638], ["O", "4e", 0.1037, 0.2379, 0.2045], ["O", "4e", 0.1526, 0.6617, 0.6644], ["O", "4e", 0.1614, 0.045, 0.1437], ["O", "4e", 0.2727, 0.5484, 0.0278], ["O", "4e", 0.2846, 0.5737, 0.2439], ["O", "4e", 0.3175, 0.2096, 0.0824], ["O", "4e", 0.36, 0.5768, 0.5576], ["O", "4e", 0.439, 0.1505, 0.3094], ["O", "4e", 0.4678, 0.5553, 0.79]], "relaxed_in": "r²SCAN", "starting_structure": "a measured one from the Crystallography Open Database"}, "values": {"stable_charges": null, "transition_levels": null, "formation_energy_with_fermi_level_at_valence_band_top_eV": null, "formation_energy_with_fermi_level_in_mid_gap_eV": null}, "ground_state": {"method": "r²SCAN", "program": "our DFT code", "energy_above_hull_meV_per_atom": 0, "magnetic_order": "none"}, "notes_on_the_results": {"notes": ["The band edges are HSE06's, by our DFT code, 7.0 eV apart. Aligned by the mean electrostatic potential, HSE06's valence-band top lies 0.84 eV below r²SCAN's, and its conduction-band bottom 0.29 eV above r²SCAN's, whose gap is 5.90 eV with the supercell's settings. Unless it is said below, a deep level stays put while those edges move, so its depth changes by that edge's shift.", "The defect's levels aren't settled, since at a charge of −2 a run didn't finish or didn't settle.", "The study goes on without counting those runs of the defect, so none of the numbers below is settled. That leaves no calculated state at a charge of −2, though one there may be stable. It may lie far lower, so any formation energy below may be far too high, and any charge beyond those that were calculated is a guess. As the Fermi level rises through the gap, the defect's charge goes from +1 to 0, then −1. (+1/0) lies 1.51 eV above the valence-band top and 5.53 eV below the conduction-band bottom. (0/−1) lies 2.85 eV above the valence-band top and 4.19 eV below the conduction-band bottom.", "At a charge of −1, with one unpaired electron and 92% of the atoms' spin on two O, it has 1 P at 1.60 Å. At a charge of 0, it has 1 O at 1.54 Å and 1 P at 1.74 Å. At a charge of +1, with one unpaired electron and 68% of the atoms' spin on one O, it has 1 O at 1.34 Å, and 2 O atoms have moved 0.7 to 0.8 Å off their sites.", "Formation energy, not settled: 2.74 eV with the Fermi level in mid-gap (1.90 eV at the valence-band top and −0.78 eV at the conduction-band bottom), under the conditions of growth that favour the defect most, with a chemical potential, counted from the element at 0 K, of −1.10 eV for O, in equilibrium with O₂ gas at 1000 K and 1 bar. Under the conditions that favour it least, it costs 2.29 eV more. Where the energy is below zero, the defect would form until it had moved the Fermi level.", "At a charge of 0 the defect can capture an electron from the conduction-band bottom, which frees 4.19 eV. Its luminescence isn't settled, since its levels aren't, so these numbers are only for information. The atoms then move, by 5.7 amu^½ Å in mass-weighted distance, and give 4.21 eV to phonons, which is more than that, so it gives off no light. Of that relaxation, 0.35 eV is the correction for the cell's size, mostly for the ions' polarisation beyond it. The motion and its forces are only those within the cell. By the forces that set off that motion, the phonons' mean energy is 75 meV, and so the Huang–Rhys factor is 56. The two states' parabolas cross 0.00 eV up, which is the classical barrier to capture without light. Any error in HSE06's gap passes into these energies.", "At a charge of −2 at least one starting structure didn't settle, or rearranged the whole cell, and is left out.", "Another form of this crystal is 5 meV per atom lower, so this one may be unstable to a distortion that this supercell can't hold."], "on_the_method": {"known_error": "This sort of defect wasn't checked systematically, but donors' levels deeper than 0.1 eV were 0.4 eV from measured ones on average, and anion vacancies' 0.6 eV; formation energies were 0.5 eV off for Schottky and Frenkel pairs, nearly all in halides, and a like calculation of neutral oxygen vacancies was 0.8 eV off."}}, "run_times": {"this_property": ["Our DFT code, r²SCAN single point (60 atoms, 12 k-points): 10 s on 16 vCPUs (Intel Xeon).", "Our DFT code, HSE06 single point with band energies (60 atoms, 6 k-points, bands at 1 k-point): 5.4 min on 32 vCPUs (AMD EPYC).", "Our DFT code, r²SCAN single point with band energies (60 atoms, 24 k-points, bands at 4 k-points): 31 s on 16 vCPUs (Intel Xeon).", "Our DFT code, r²SCAN DFPT Γ-point phonons, permittivity and Born charges with their ground state (60 atoms, 12 k-points, further k-points of its own for the field's response): 4.8 min on 16 vCPUs (Intel Xeon).", "pydefect, finite-size charge corrections, 14 runs: 2 to 3 s each on 4 vCPUs, summing to 32 s.", "Its runs, timed or not, include those on the perfect crystal, and any on an element, but not those behind its hull of competing phases."]}}